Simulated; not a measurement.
{"material": "Si₀.₅Ge₀.₅/Si on Si₀.₇₅Ge₀.₂₅(001)", "family": "junctions of silicon, germanium and tin", "design": {"substrate": "Si0.75Ge0.25", "face": "001", "first": "Si0.5Ge0.5", "second": "Si"}, "junction": "Si₀.₅Ge₀.₅/Si on Si₀.₇₅Ge₀.₂₅(001)", "substrate": "Si0.75Ge0.25", "face": "001", "method": "VASP. Each layer is strained to the substrate's lattice and relaxed in r²SCAN+rVV10. Its band edges are HSE06's, plus the shift that spin–orbit coupling gives the valence edge in r²SCAN. A superlattice of the two, relaxed in r²SCAN, lines them up. An alloy's conduction edge is the centre of its lowest unfolded valley. Its valence edge comes from the centre of its cell's three top levels, split again by the standard three-band formula, with its parents' calculated splitting under this strain and the cell's own strength of spin–orbit coupling.", "check_against_measurements": {"summary": "Against 19 measured junctions on (001), the barrier for holes missed by 0.10 eV on average, which passed narrowly. Most were measured by only one laboratory each, 17 have pure silicon as one side, and only three differ in tin, by up to 10%. The four barriers for electrons all join silicon to alloys with at most 35% germanium, so those in germanium-rich or tin alloys are unchecked, as are junctions of germanium with its tin alloys, the (110) face and the gaps.", "properties": {"barrier for holes": {"bar": "met", "least_change_taken_as_resolved": "0.2 eV"}, "barrier for electrons": {"bar": "missed, with only four measured junctions against the six needed, though those were 0.05 eV off on average", "least_change_taken_as_resolved": "0.2 eV"}}}, "limits": "The atoms are at rest and the interfaces abrupt. Each layer is taken as coherent and uniform, whether or not it could be grown so. This method's gaps are mostly too small, by up to about 0.3 eV in cubic III–V compounds, 0.5 in cubic II–VI ones and 0.9 in ZnO, so it can close a narrow gap that is really open. Against the centre of the top levels in cells of 256 atoms, in r²SCAN without spin–orbit coupling, an alloy's valence edge was mostly within 0.04 eV, but up to 0.12 too low in alloys of very unlike anions, whose highest, partly localised level lay up to 0.18 above it. The small cell also mixes the valleys, so the conduction edge can lie 0.3 eV above the cell's lowest level, and is then uncertain by about 0.1.", "definition": "A barrier is the step in energy that a carrier meets in passing from the first layer into the second, as the mean of the superlattice's two interfaces. For electrons it is the second layer's conduction edge less the first's, and for holes the first layer's valence edge less the second's.", "barriers_eV": {"HSE06": {"electrons": -0.338, "holes": 0.342}, "HSE06 with spin–orbit coupling": {"electrons": -0.338, "holes": 0.397}}, "alignment_as_calculated": "of type II, with electrons in the second layer and holes in the first, whose edges lie 0.56 eV apart", "first_layer": {"material": "Si0.5Ge0.5", "cell": "one special quasirandom structure of 32 atoms", "unstrained_a_by_Vegards_law_A": 5.541, "mean_strain_in_plane_percent": -0.99, "strain_along_growth_axis_percent": 0.48, "mean_tensile_stress_in_plane_GPa": -1.4, "mean_bond_lengths_A": {"Ge–Ge": 2.429, "Si–Ge": 2.387, "Si–Si": 2.349}, "band_gap_eV": {"HSE06": 0.961, "HSE06 with spin–orbit coupling": 0.902}, "HSE06_valleys_above_conduction_edge_eV": {"Δ": [0.0, 0.0, 0.11], "X": [0.15, 0.15, 0.23], "L": [0.51, 0.51, 0.51, 0.51], "Γ": [1.64]}, "splitting_of_top_two_valence_bands_from_its_parents_under_this_strain_eV": 0.067, "small_cells_own_highest_level_above_the_valence_edge_eV": 0.002, "structure_before_relaxing": {"cell_A": [[7.758, 0.0, 0.0], [0.0, 7.758, 0.0], [0.0, 0.0, 11.186]], "symbols": ["Ge", "Si", "Ge", "Ge", "Ge", "Ge", "Si", "Ge", "Si", "Si", "Si", "Ge", "Si", "Ge", "Ge", "Ge", "Ge", "Si", "Si", "Si", "Ge", "Ge", "Ge", "Si", "Si", "Si", "Ge", "Si", "Si", "Ge", "Si", "Si"], "positions_A": [[0.0, 0.0, 0.699], [1.94, 0.0, 2.097], [1.94, 1.94, 3.496], [0.0, 1.94, 4.894], [0.0, 0.0, 6.292], [1.94, 0.0, 7.691], [1.94, 1.94, 9.089], [0.0, 1.94, 10.487], [0.0, 3.879, 0.699], [1.94, 3.879, 2.097], [1.94, 5.819, 3.496], [0.0, 5.819, 4.894], [0.0, 3.879, 6.292], [1.94, 3.879, 7.691], [1.94, 5.819, 9.089], [0.0, 5.819, 10.487], [3.879, 0.0, 0.699], [5.819, 0.0, 2.097], [5.819, 1.94, 3.496], [3.879, 1.94, 4.894], [3.879, 0.0, 6.292], [5.819, 0.0, 7.691], [5.819, 1.94, 9.089], [3.879, 1.94, 10.487], [3.879, 3.879, 0.699], [5.819, 3.879, 2.097], [5.819, 5.819, 3.496], [3.879, 5.819, 4.894], [3.879, 3.879, 6.292], [5.819, 3.879, 7.691], [5.819, 5.819, 9.089], [3.879, 5.819, 10.487]]}, "structure_after_relaxing": {"cell_A": [[7.758, 0.0, 0.0], [0.0, 7.758, 0.0], [0.0, 0.0, 11.135]], "symbols": ["Ge", "Si", "Ge", "Ge", "Ge", "Ge", "Si", "Ge", "Si", "Si", "Si", "Ge", "Si", "Ge", "Ge", "Ge", "Ge", "Si", "Si", "Si", "Ge", "Ge", "Ge", "Si", "Si", "Si", "Ge", "Si", "Si", "Ge", "Si", "Si"], "positions_A": [[0.0, 0.0, 0.753], [1.957, -0.028, 2.114], [1.97, 1.954, 3.453], [-0.03, 1.97, 4.85], [0.0, -0.0, 6.267], [1.957, 0.031, 7.685], [1.97, 1.958, 9.073], [0.031, 1.97, 10.462], [0.0, 3.879, 0.748], [1.954, 3.907, 2.062], [1.97, 5.803, 3.454], [0.03, 5.788, 4.85], [-0.0, 3.879, 6.264], [1.954, 3.849, 7.626], [1.969, 5.802, 9.074], [-0.031, 5.788, 10.462], [3.879, 0.0, 0.694], [5.802, 0.028, 2.114], [5.788, 1.955, 3.454], [3.906, 1.969, 4.85], [3.879, -0.0, 6.208], [5.801, -0.031, 7.685], [5.789, 1.956, 9.074], [3.851, 1.969, 10.46], [3.879, 3.879, 0.695], [5.804, 3.852, 2.062], [5.789, 5.804, 3.453], [3.852, 5.789, 4.85], [3.879, 3.879, 6.211], [5.804, 3.909, 7.626], [5.789, 5.801, 9.073], [3.907, 5.789, 10.46]]}}, "second_layer": {"material": "Si", "cell": "four atoms", "unstrained_a_by_Vegards_law_A": 5.432, "mean_strain_in_plane_percent": 0.99, "strain_along_growth_axis_percent": -0.77, "mean_tensile_stress_in_plane_GPa": 1.8, "mean_bond_lengths_A": {"Si–Si": 2.362}, "band_gap_eV": {"HSE06": 0.964, "HSE06 with spin–orbit coupling": 0.961}, "HSE06_valleys_above_conduction_edge_eV": {"Δ": [0.16, 0.16, 0.0], "X": [0.31, 0.31, 0.16], "L": [1.12, 1.12, 1.12, 1.12], "Γ": [2.22]}, "r2SCAN_splitting_of_top_two_valence_bands_eV": 0.117, "structure_before_relaxing": {"cell_A": [[3.879, 0.0, 0.0], [0.0, 3.879, 0.0], [0.0, 0.0, 5.382]], "symbols": ["Si", "Si", "Si", "Si"], "positions_A": [[0.0, 0.0, 0.673], [1.94, 0.0, 2.018], [1.94, 1.94, 3.364], [0.0, 1.94, 4.709]]}, "structure_after_relaxing": {"cell_A": [[3.879, 0.0, 0.0], [0.0, 3.879, 0.0], [0.0, 0.0, 5.39]], "symbols": ["Si", "Si", "Si", "Si"], "positions_A": [[-0.0, 0.0, 0.674], [1.94, -0.0, 2.021], [1.94, 1.94, 3.369], [0.0, 1.94, 4.716]]}}, "superlattice_before_relaxing": {"cell_A": [[7.758, 0.0, 0.0], [0.0, 7.758, 0.0], [0.0, 0.0, 32.873]], "symbols": ["Ge", "Si", "Ge", "Ge", "Ge", "Ge", "Si", "Ge", "Si", "Si", "Si", "Ge", "Si", "Ge", "Ge", "Ge", "Ge", "Si", "Si", "Si", "Ge", "Ge", "Ge", "Si", "Si", "Si", "Ge", "Si", "Si", "Ge", "Si", "Si", "Ge", "Si", "Ge", "Ge", "Si", "Si", "Si", "Ge", "Ge", "Si", "Si", "Si", "Si", "Si", "Ge", "Si", "Si", "Si", "Si", "Si", "Si", "Si", "Si", "Si", "Si", "Si", "Si", "Si", "Si", "Si", "Si", "Si", "Si", "Si", "Si", "Si", "Si", "Si", "Si", "Si", "Si", "Si", "Si", "Si", "Si", "Si", "Si", "Si", "Si", "Si", "Si", "Si", "Si", "Si", "Si", "Si", "Si", "Si", "Si", "Si", "Si", "Si", "Si", "Si"], "positions_A": [[0.0, 0.0, 0.753], [1.957, 7.731, 2.114], [1.97, 1.954, 3.453], [7.728, 1.97, 4.85], [0.0, 0.0, 6.267], [1.957, 0.031, 7.685], [1.97, 1.958, 9.073], [0.031, 1.97, 10.462], [0.0, 3.879, 0.748], [1.954, 3.907, 2.062], [1.97, 5.803, 3.454], [0.03, 5.788, 4.85], [7.758, 3.879, 6.264], [1.954, 3.849, 7.626], [1.969, 5.802, 9.074], [7.727, 5.788, 10.462], [3.879, 0.0, 0.694], [5.802, 0.028, 2.114], [5.788, 1.955, 3.454], [3.906, 1.969, 4.85], [3.879, 0.0, 6.208], [5.801, 7.728, 7.685], [5.789, 1.956, 9.074], [3.851, 1.969, 10.46], [3.879, 3.879, 0.695], [5.804, 3.852, 2.062], [5.789, 5.804, 3.453], [3.852, 5.789, 4.85], [3.879, 3.879, 6.211], [5.804, 3.909, 7.626], [5.789, 5.801, 9.073], [3.907, 5.789, 10.46], [0.0, 0.0, 11.888], [1.957, 7.731, 13.25], [1.97, 1.954, 14.589], [7.728, 1.97, 15.986], [0.0, 3.879, 11.884], [1.954, 3.907, 13.197], [1.97, 5.803, 14.589], [0.03, 5.788, 15.986], [3.879, 0.0, 11.829], [5.802, 0.028, 13.25], [5.788, 1.955, 14.589], [3.906, 1.969, 15.985], [3.879, 3.879, 11.83], [5.804, 3.852, 13.197], [5.789, 5.804, 14.589], [3.852, 5.789, 15.985], [0.0, 0.0, 17.377], [1.94, 0.0, 18.724], [1.94, 1.94, 20.072], [0.0, 1.94, 21.42], [0.0, 0.0, 22.767], [1.94, 0.0, 24.115], [1.94, 1.94, 25.462], [0.0, 1.94, 26.81], [0.0, 0.0, 28.157], [1.94, 0.0, 29.505], [1.94, 1.94, 30.852], [0.0, 1.94, 32.2], [0.0, 3.879, 17.377], [1.94, 3.879, 18.724], [1.94, 5.819, 20.072], [0.0, 5.819, 21.42], [0.0, 3.879, 22.767], [1.94, 3.879, 24.115], [1.94, 5.819, 25.462], [0.0, 5.819, 26.81], [0.0, 3.879, 28.157], [1.94, 3.879, 29.505], [1.94, 5.819, 30.852], [0.0, 5.819, 32.2], [3.879, 0.0, 17.377], [5.819, 0.0, 18.724], [5.819, 1.94, 20.072], [3.879, 1.94, 21.42], [3.879, 0.0, 22.767], [5.819, 0.0, 24.115], [5.819, 1.94, 25.462], [3.879, 1.94, 26.81], [3.879, 0.0, 28.157], [5.819, 0.0, 29.505], [5.819, 1.94, 30.852], [3.879, 1.94, 32.2], [3.879, 3.879, 17.377], [5.819, 3.879, 18.724], [5.819, 5.819, 20.072], [3.879, 5.819, 21.42], [3.879, 3.879, 22.767], [5.819, 3.879, 24.115], [5.819, 5.819, 25.462], [3.879, 5.819, 26.81], [3.879, 3.879, 28.157], [5.819, 3.879, 29.505], [5.819, 5.819, 30.852], [3.879, 5.819, 32.2]]}, "superlattice_after_relaxing": {"cell_A": [[7.758, 0.0, 0.0], [0.0, 7.758, 0.0], [0.0, 0.0, 32.873]], "symbols": ["Ge", "Si", "Ge", "Ge", "Ge", "Ge", "Si", "Ge", "Si", "Si", "Si", "Ge", "Si", "Ge", "Ge", "Ge", "Ge", "Si", "Si", "Si", "Ge", "Ge", "Ge", "Si", "Si", "Si", "Ge", "Si", "Si", "Ge", "Si", "Si", "Ge", "Si", "Ge", "Ge", "Si", "Si", "Si", "Ge", "Ge", "Si", "Si", "Si", "Si", "Si", "Ge", "Si", "Si", "Si", "Si", "Si", "Si", "Si", "Si", "Si", "Si", "Si", "Si", "Si", "Si", "Si", "Si", "Si", "Si", "Si", "Si", "Si", "Si", "Si", "Si", "Si", "Si", "Si", "Si", "Si", "Si", "Si", "Si", "Si", "Si", "Si", "Si", "Si", "Si", "Si", "Si", "Si", "Si", "Si", "Si", "Si", "Si", "Si", "Si", "Si"], "positions_A": [[-0.0, 0.0, 0.722], [1.948, 7.736, 2.104], [1.966, 1.957, 3.445], [7.726, 1.971, 4.843], [-0.0, -0.0, 6.262], [1.958, 0.032, 7.683], [1.97, 1.958, 9.076], [0.032, 1.972, 10.47], [0.0, 3.879, 0.705], [1.947, 3.901, 2.041], [1.966, 5.801, 3.436], [0.032, 5.788, 4.843], [7.758, 3.879, 6.259], [1.955, 3.848, 7.624], [1.969, 5.802, 9.076], [7.727, 5.786, 10.47], [3.879, 0.0, 0.7], [5.81, 0.022, 2.104], [5.792, 1.958, 3.436], [3.908, 1.97, 4.836], [3.879, -0.0, 6.2], [5.8, 7.727, 7.683], [5.79, 1.956, 9.076], [3.852, 1.971, 10.467], [3.879, 3.879, 0.687], [5.812, 3.857, 2.041], [5.792, 5.802, 3.445], [3.85, 5.789, 4.836], [3.879, 3.879, 6.203], [5.803, 3.91, 7.624], [5.788, 5.8, 9.076], [3.907, 5.787, 10.467], [-0.0, -0.0, 11.896], [1.958, 7.729, 13.256], [1.973, 1.947, 14.598], [7.734, 1.945, 15.998], [0.0, 3.879, 11.898], [1.956, 3.909, 13.215], [1.973, 5.81, 14.608], [0.025, 5.813, 15.998], [3.879, -0.0, 11.834], [5.8, 0.03, 13.256], [5.785, 1.948, 14.608], [3.901, 1.947, 16.009], [3.879, 3.879, 11.843], [5.803, 3.85, 13.215], [5.785, 5.811, 14.598], [3.858, 5.812, 16.009], [0.0, -0.0, 17.385], [1.947, 0.005, 18.712], [1.943, 1.937, 20.071], [-0.002, 1.939, 21.413], [-0.0, -0.0, 22.763], [1.939, 0.0, 24.114], [1.94, 1.939, 25.463], [0.0, 1.938, 26.812], [0.0, 0.0, 28.164], [1.938, -0.002, 29.516], [1.935, 1.946, 30.856], [0.005, 1.96, 32.211], [0.0, 3.879, 17.395], [1.947, 3.874, 18.722], [1.943, 5.821, 20.062], [0.002, 5.819, 21.413], [-0.0, 3.879, 22.763], [1.939, 3.879, 24.114], [1.94, 5.819, 25.463], [-0.0, 5.82, 26.812], [0.0, 3.879, 28.156], [1.938, 3.881, 29.505], [1.935, 5.813, 30.865], [-0.005, 5.798, 32.211], [3.879, -0.0, 17.351], [5.811, -0.006, 18.712], [5.816, 1.937, 20.062], [3.881, 1.939, 21.419], [3.879, -0.0, 22.767], [5.819, -0.0, 24.114], [5.819, 1.939, 25.463], [3.879, 1.938, 26.813], [3.879, 0.0, 28.166], [5.821, 0.002, 29.516], [5.823, 1.945, 30.865], [3.874, 1.961, 32.197], [3.879, 3.879, 17.36], [5.811, 3.885, 18.722], [5.815, 5.821, 20.071], [3.877, 5.819, 21.419], [3.879, 3.879, 22.767], [5.819, 3.88, 24.114], [5.819, 5.819, 25.463], [3.88, 5.82, 26.813], [3.879, 3.879, 28.159], [5.821, 3.878, 29.505], [5.823, 5.813, 30.856], [3.885, 5.797, 32.197]]}, "run_times": ["r²SCAN+rVV10 relaxation of a strained layer in VASP, 2 runs (4 to 32 atoms): 111 to 1,188 s each on 16 vCPUs (AMD EPYC, Intel Xeon).", "r²SCAN and HSE06 levels of a strained layer in VASP, 2 runs (4 to 32 atoms): 34 to 1,405 s each on 16 vCPUs (Intel Xeon).", "r²SCAN levels of a strained layer, without and with spin–orbit coupling, in VASP, 2 runs (4 to 32 atoms): 35 to 678 s each on 16 vCPUs (AMD EPYC, Intel Xeon).", "r²SCAN relaxation of the superlattice in VASP (96 atoms): 269 s on 60 vCPUs (Intel Xeon)."]}